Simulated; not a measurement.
{"formula": "SrMgV(PO4)2", "space_group": "P-1", "property": "electric field gradients and quadrupole couplings", "method": {"name": "r²SCAN+U (U = 1 eV on V)", "program": "dft", "known_error": "In our tests on 74 crystals, none a known magnet or with a U, 83 quadrupole couplings lay typically 10% from the measured ones, but small ones can be far off, and in four salts with nearly degenerate d orbitals Fe's Mössbauer splittings were mostly 1.6 to 3 times too large."}, "notes": ["The gradients are for atoms at rest. Vzz is the tensor's principal value of largest size. A coupling is the size of eQVzz/h, for the isotope's tabulated quadrupole moment Q (Stone, IAEA, INDC(NDS)-0833, 2021). A site's number counts its element's sites in the structure's order.", "The gradients are those of the magnetic state, whose order, uneven filling of the orbitals or slight distortion can give a site a gradient or an asymmetry that the structure's symmetry forbids. Where it makes a site's atoms differ, the largest is given. An NQR line leaves out the hyperfine field of that order, which would split it.", "The remaining notes are on the crystal's structure and ground state.", "In our tests on oxides, the gap in r²SCAN with a U missed measured ones by 0.5 eV on average, and was about as often too wide as too narrow.", "r²SCAN+U can choose the wrong magnetic order, or give one to a crystal that really has none."], "caution": "Some of these results are doubtful; see the notes after them.", "values": {"sites": {"Sr": {"Vzz_1e21_V_per_m2": 6.77, "asymmetry": 0.89, "isotope": "87Sr", "quadrupole_coupling_size_MHz": 49.9, "highest_NQR_line_MHz": 7.76}, "Mg": {"Vzz_1e21_V_per_m2": -2.03, "asymmetry": 0.38, "isotope": "25Mg", "quadrupole_coupling_size_MHz": 9.79, "highest_NQR_line_MHz": 2.86}, "V": {"Vzz_1e21_V_per_m2": 2.76, "asymmetry": 0.52, "Vzz_axis": "towards a neighbouring O", "isotope": "51V", "quadrupole_coupling_size_MHz": 3.48, "highest_NQR_line_MHz": 0.723}, "P1": {"Vzz_1e21_V_per_m2": -3.1, "asymmetry": 0.26}, "P2": {"Vzz_1e21_V_per_m2": 1.66, "asymmetry": 0.46}, "O1": {"Vzz_1e21_V_per_m2": 8.75, "asymmetry": 0.34, "isotope": "17O", "quadrupole_coupling_size_MHz": 5.41, "highest_NQR_line_MHz": 1.59}, "O2": {"Vzz_1e21_V_per_m2": 8.35, "asymmetry": 0.41, "isotope": "17O", "quadrupole_coupling_size_MHz": 5.17, "highest_NQR_line_MHz": 1.5}, "O3": {"Vzz_1e21_V_per_m2": 7.82, "asymmetry": 0.32, "isotope": "17O", "quadrupole_coupling_size_MHz": 4.84, "highest_NQR_line_MHz": 1.42}, "O4": {"Vzz_1e21_V_per_m2": 8.25, "asymmetry": 0.26, "isotope": "17O", "quadrupole_coupling_size_MHz": 5.11, "highest_NQR_line_MHz": 1.51}, "O5": {"Vzz_1e21_V_per_m2": 8.86, "asymmetry": 0.49, "isotope": "17O", "quadrupole_coupling_size_MHz": 5.49, "highest_NQR_line_MHz": 1.58}, "O6": {"Vzz_1e21_V_per_m2": 8.94, "asymmetry": 0.41, "isotope": "17O", "quadrupole_coupling_size_MHz": 5.54, "highest_NQR_line_MHz": 1.61}, "O7": {"Vzz_1e21_V_per_m2": 8.86, "asymmetry": 0.56, "isotope": "17O", "quadrupole_coupling_size_MHz": 5.49, "highest_NQR_line_MHz": 1.56}, "O8": {"Vzz_1e21_V_per_m2": 8.6, "asymmetry": 0.23, "isotope": "17O", "quadrupole_coupling_size_MHz": 5.32, "highest_NQR_line_MHz": 1.58}}}, "structure": {"cell": {"a": 5.507, "b": 6.86, "c": 9.312, "alpha": 111.23, "beta": 101.26, "gamma": 97.72}, "sites": [["Sr", "2i", 0.2585, 0.2999, 0.053], ["Mg", "2i", 0.0037, 0.1062, 0.3403], ["V", "2i", 0.3591, 0.6426, 0.4393], ["P", "2i", 0.1556, 0.4753, 0.6992], ["P", "2i", 0.385, 0.9236, 0.237], ["O", "2i", 0.0023, 0.2491, 0.5732], ["O", "2i", 0.0395, 0.3778, 0.3007], ["O", "2i", 0.1644, 0.9527, 0.1205], ["O", "2i", 0.2532, 0.4892, 0.8664], ["O", "2i", 0.3326, 0.6955, 0.2299], ["O", "2i", 0.3547, 0.0237, 0.7946], ["O", "2i", 0.3691, 0.0845, 0.4011], ["O", "2i", 0.3791, 0.5518, 0.6394]], "relaxed_in": "r²SCAN+U (U = 1 eV on V)", "starting_structure": "a calculated one from the Materials Project"}, "ground_state": {"method": "r²SCAN+U", "program": "dft", "energy_above_hull_meV_per_atom": 18, "magnetic_order": "antiferromagnetic"}, "notes_on_the_results": {"notes": ["By Löwdin's projections, V's d orbitals hold 3.58 electrons, and dxy + dx²−y² − (dxz + dyz)/2 − dz² is +0.02, with z along the axis of Vzz. These counts move charge from anions to cations, so they compare only between sites with like neighbours, and to about 0.03 electron. A positive imbalance makes Vzz more positive, but uneven p orbitals, which aren't counted, often outweigh it.", "Where the asymmetry is near 1, Vzz's sign and axis say little."]}, "run_times": {"this_property": ["r²SCAN+U single point with electric field gradients (52 atoms, 72 k-points, spin-polarised): 1.9 min on 16 vCPUs (AMD EPYC).", "r²SCAN+U single point (52 atoms, 72 k-points, spin-polarised): 2.2 min on 16 vCPUs (AMD EPYC).", "Together these used 67 vCPU-minutes."]}}